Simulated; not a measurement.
{"step": "Ir(CH2CCH2)(CO)3* → Ir(CO)3* + CH2CCH2*", "face": "Ir(111)", "about": "Part of a network of reactions for the thermal atomic layer deposition of Ir on itself. The slab was cut from the crystal at rev-vdW-DF2's lattice (a = 3.859 Å), and is 11.1 Å thick, with its lowest 67% of atoms held. In rev-vdW-DF2's tests of this slab with Cl, CO and an adatom, a finer k-mesh than the energies' moved an energy of adsorption by up to 0.02 eV (1.0%), a wider cell (where the site was the same) by 0.05 eV (2.3%), and more held layers by 0.06 eV (2.9%), where the percentages are of those energies' mean size.", "method": "Plane-wave PAW DFT in our DFT code. rev-vdW-DF2 made the structures and vibrations, from starts that learned potentials proposed, and r²SCAN+rVV10, optB88-vdW and RPBE are single points on those structures. optB88-vdW is close kin to rev-vdW-DF2, so their agreement shows little, and RPBE has no dispersion, so it binds large fragments too weakly. A star marks what is adsorbed. Each fragment is alone in its cell on a clean face, where a film that grows is crowded and rough. Energies are electronic, with no zero-point energy unless they say so. The slab is Ir150, with its lowest 100 atoms held, in a cell of 1.61 nm² by 30 Å, with a dipole correction. Its k-mesh is 2×2 shifted for structures and 3×3 shifted for energies, which are extrapolated from a Gaussian smearing of 0.2 eV. Each energy had a search for lower electronic states. rev-vdW-DF2's also tested for a magnet, and the other methods have spin only where it found one. Wavenumbers are with the slab held still, so by the reduced mass the stretch of a bond to one of its atoms is too low, by up to about half where that atom is much the lighter. Reactants and products are each at their lowest found, and apart, from runs that aren't among those timed here. Atoms count as bonded within 1.22 times the sum of their covalent radii plus 0.1 Å, and hollows of different stacking aren't told apart.", "search": "The learned potential PET-MAD began 32 scans, and refined the lowest, which it also tried at 24 other places. Another learned potential climbed from 32 copies of the lowest tops. DFT tried 3 of the lowest paths, and a lower one may exist. Moves between sites and conformers are taken to be faster than the step. One calculator jumped between all these structures, which is the likely cause of any warning on its trajectory's energy.", "known_errors": ["Against 15 barriers of small molecules on Ru, Rh, Ir and NiAl, derived from measurements (three are those of functionals that match molecular beams, one of them RPBE), the mean absolute error was 0.41 eV (46% of the mean size) in rev-vdW-DF2, 0.50 (55%) in r²SCAN+rVV10, 0.35 (39%) in optB88-vdW and 0.16 (18%) in RPBE. On average rev-vdW-DF2 put the 7 from the gas 0.56 eV (77%) too low, the 5 splittings on the surface 0.29 eV (31%) too low and the 3 recombinations 0.28 eV (22%) too high. In rev-vdW-DF2, 29 differences between them of over 0.2 eV (0.87 on average) were 58% off, and 86% had the right sign. So rev-vdW-DF2 missed our pass mark (0.2 eV and 25%, with differences under 50% off and 85% right in sign). RPBE met it. Trends between faces are barely tested. No measured case had a halogen, a precursor or a large ligand, or was on Mo or a silicide.", "In all 26 whole reactions that were checked against tabulated enthalpies (of metal halides, carbonyls and RuO₄), all four methods put the way from the gaseous precursor to the film too far uphill, by a mean 1.6 to 1.9 eV a molecule (47% to 57% of the mean size). Their spread doesn't show this error, and how it's shared among the steps is unknown.", "A random 162 steps were searched again on PET-MAD alone, about three times as hard and from another seed. In rev-vdW-DF2 its top was over 0.1 eV lower (about 14% of a typical barrier) in 24, and that much higher in 11. Only 10 of the lower ones were converged saddles that lead to the products, and those were at most 0.5 eV lower.", "As a test of the program alone, VASP made r²SCAN+rVV10 single points on the same structures for 1099 steps of smaller fragments without spin. Its barriers differed from our DFT code's by a mean 0.004 eV (0.6% of their mean size), and by at most 0.03."], "outcome": "The top is a saddle that was converged on DFT's forces, with a negative curvature along its mode. DFT relaxations from its two sides gave the structures before and after it. Those could stop at 0.05 eV/Å, so either may be a shelf and no true minimum.", "reaction_energy_eV": {"rev-vdW-DF2": -0.2, "r²SCAN+rVV10": -0.23, "optB88-vdW": -0.24, "RPBE": -0.48, "range": "0.28 eV, 97% of their mean size (0.04 eV without RPBE)", "signs": "agree"}, "in_rev-vdW-DF2": {"apart": {"Ir(CH2CCH2)(CO)3*": "Ir to 3 Ir; C to 1 Ir (×5)", "Ir(CO)3*": "Ir to 3 Ir; C to 1 Ir", "CH2CCH2*": "C to 1 Ir (×2); C to 2 Ir"}, "along_the_path": {"before": {"parting_Ir1–C5_Å": 2.2, "bonded": "Ir to 3 Ir; C to 1 Ir (×5)"}, "top": {"eV_against_the_top_on_the_structures_mesh": 0.0, "parting_Ir1–C5_Å": 3.55, "bonded": "Ir to 3 Ir; C to 1 Ir (×5)"}, "after": {"eV_against_the_top_on_the_structures_mesh": -1.17, "parting_Ir1–C5_Å": 4.8, "bonded": "Ir to 3 Ir; C to 1 Ir (×4); C to 3 Ir"}}, "at_the_top": {"bonds_to_the_slab_Å": {"Ir1–Ir(s)": [2.62, 2.74, 2.75], "C2–Ir(s)": [2.19], "C5–Ir(s)": [1.92], "C6–Ir(s)": [2.13], "C9–Ir(s)": [2.04], "C11–Ir(s)": [2.04]}, "own_bonds_Å": {"C2–C5": 1.41, "C5–C6": 1.44, "Ir1–C9": 2.01, "C9–O10": 1.18, "Ir1–C11": 2.01, "C11–O12": 1.18, "Ir1–C13": 1.87, "C13–O14": 1.16}, "bader_charge_e": -0.3, "bader_charges_e": {"Ir1": 0.37, "C2": -0.04, "C5": -0.18, "C6": -0.07, "C9": 0.83, "O10": -1.07, "C11": 0.82, "O12": -1.07, "C13": 0.9, "O14": -1.09}, "work_function_eV": {"clean": 5.75, "with_it": 5.66}, "d_band_centre_of_the_bonded_atoms_when_clean_eV": -2.13, "largest_move_of_a_slab_atom_Å": 0.28, "wavenumbers_cm-1": "119i 46 50 58 68 70 73 86 132 195 206 222 224 378 382 386 403 408 430 458 490 501 503 504 594 605 677 863 883 906 981 1010 1329 1366 1436 1789 1800 1972 2913 2975 2977 3052", "structure_Å": "Ir1 0.00 0.00 2.25; C2 2.15 3.35 2.42; H3 2.74 4.12 2.93; H4 1.08 3.34 2.68; C5 2.79 2.18 1.96; C6 3.66 1.05 2.14; H7 3.22 0.22 2.71; H8 4.62 1.35 2.62; C9 -0.27 -1.99 2.19; O10 -0.41 -2.85 2.99; C11 -1.85 0.78 2.19; O12 -2.66 1.09 3.00; C13 0.61 0.36 3.98; O14 1.03 0.61 5.03; Ir(s) -0.21 -1.77 0.16; Ir(s) -1.64 0.71 0.17; Ir(s) 1.16 0.67 0.00; Ir(s) 2.52 3.08 0.28; Ir(s) 3.91 0.63 0.07"}}, "notes": ["Whatever has over nine atoms other than H is in a wider cell than the rest. Each energy is taken against its own cell's clean slab."], "run_times": ["a search for a fragment's poses with the learned potential PET-MAD (164 atoms): 2,476 s on 16 vCPUs (AMD EPYC).", "a search for a step's saddles with the learned potential PET-MAD (164 atoms): 1,490 s on 16 vCPUs (AMD EPYC).", "rev-vdW-DF2 search for a saddle and its ends in our DFT code, with the learned potential PET-MAD choosing the steps, 2 runs (164 atoms): 1,972 to 8,021 s each on 16 vCPUs (AMD EPYC).", "rev-vdW-DF2 relaxation of a slab in our DFT code (150 atoms): 177 s on 16 vCPUs (AMD EPYC).", "a run of our DFT code that needed more memory, 2 runs (150 to 164 atoms): 260 to 299 s each on 16 vCPUs (AMD EPYC).", "rev-vdW-DF2 single point on a slab in our DFT code, with a search for lower electronic states, 2 runs (150 to 164 atoms): 716 to 962 s each on 32 vCPUs (AMD EPYC).", "r²SCAN+rVV10 single point on a slab in our DFT code, with a search for lower electronic states, 2 runs (150 to 164 atoms): 475 to 988 s each on 16 vCPUs (AMD EPYC).", "optB88-vdW single point on a slab in our DFT code, with a search for lower electronic states, 2 runs (150 to 164 atoms): 189 to 258 s each on 16 vCPUs (AMD EPYC).", "RPBE single point on a slab in our DFT code, with a search for lower electronic states, 2 runs (150 to 164 atoms): 123 to 242 s each on 16 vCPUs (AMD EPYC).", "rev-vdW-DF2 single point on a slab in our DFT code, with a search for lower electronic states (150 atoms): 111 s on 16 vCPUs (AMD EPYC).", "searches for saddles and their ends with a learned potential, and not DFT (164 atoms): 31 s on one shared H100.", "rev-vdW-DF2 force constants of an adsorbate by finite differences in our DFT code, 3 runs (164 atoms): 1,390 to 2,024 s each on 16 vCPUs (AMD EPYC)."]}